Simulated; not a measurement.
{"formula": "HfRuIrGa", "space_group": "F-43m", "property": "surface energy and work function", "of": {"face": "(1 1 1)", "terminations": ["half a plane of Ru, with Hf at 0.90 Å beneath it as cut", "half a plane of Ru, with Ga at 0.90 Å beneath it as cut"]}, "method": {"name": "r²SCAN on a slab", "program": "dft", "known_error": "In our r²SCAN tests, work functions were 0.2 eV too low on average and up to 0.7 (37 faces of 16 crystals), and five elements' mean surface energies within 21% of measurement; compounds' are untested."}, "notes": ["The surface stress is rough: in our test on one face of a metal, it went from 0.8 to 1.9 N/m with the mesh and the thickness.", "The cut leaves half of one plane on each side, and a face that ends in a whole plane can have very different values.", "The cut breaks 17.7 Hf–Ga (3.13 Å), 17.7 Ru–Ir (3.13 Å), 11.8 Hf–Ru (2.71 Å), 11.8 Ru–Ga (2.71 Å), 5.9 Hf–Ir (2.71 Å) and 5.9 Ir–Ga (2.71 Å) bonds per nm², for the two new faces together.", "The slab's two sides differ, so its energy and stress are their means, and any pair of numbers is in the order of the terminations.", "The slab is bare and stoichiometric. A learned potential (PET-OMat) chose its cut and starting positions, from which r²SCAN relaxed it, with its middle held. A reconstruction may have been missed, and no other thickness was tried.", "The values leave out spin–orbit coupling."], "structure": {"cell": {"a": 6.254}, "sites": [["Hf", "4a", 0, 0, 0], ["Ru", "4c", 0.25, 0.25, 0.25], ["Ir", "4d", 0.75, 0.75, 0.75], ["Ga", "4b", 0.5, 0.5, 0.5]], "relaxed_in": "r²SCAN", "starting_structure": "a calculated one from the Open Quantum Materials Database", "slab": {"atoms": 32, "thickness_A": 14.4, "surface_cell": {"a": 4.42, "b": 7.66, "gamma": 90.0}}}, "values": {"mean_surface_energy_J_per_m2": 2.78, "work_function_eV": [3.76, 4.68], "mean_tensile_surface_stress_averaged_over_directions_N_per_m": 2.7, "outer_atoms_move_out_from_slab_middle_A": [{"Ru": -0.24}, {"Ru": -0.3}]}, "ground_state": {"method": "r²SCAN", "program": "dft", "energy_above_hull_meV_per_atom": 0, "magnetic_order": "none"}, "notes_on_the_results": {"notes": ["Another cut of this face gives 2.86 J/m², as the mean of its two sides."]}, "run_times": {"this_property": ["The learned potential PET-OMat, first guess at the structure, which DFT may not use (4 atoms): 12 s on 4 vCPUs (AMD EPYC).", "The learned potential PET-OMat, screening and relaxations of candidate slabs, 3 runs (at most 112 atoms): from 27 s (1 face) to 94 s (8 faces) on 16 vCPUs (AMD EPYC), summing to 2.6 min.", "r²SCAN relaxation in a fixed cell, 5 runs (cell with vacuum): from 22 s (16 atoms, 81 k-points, 5 steps) to 89 s (40 atoms, 36 k-points, 6 steps) on 16 vCPUs (AMD EPYC), summing to 4.8 min.", "r²SCAN single point, 6 runs: from 17 s (16 atoms, 169 k-points, cell with vacuum) to 88 s (40 atoms, 81 k-points, cell with vacuum) on 16 vCPUs (AMD EPYC), summing to 5.5 min.", "r²SCAN single point, 4 runs: from 49 s (4 atoms, 3,042 k-points) to 1.8 min (4 atoms, 3,510 k-points) on 4 vCPUs (AMD EPYC), summing to 5.0 min.", "Together these used 3.8 vCPU-hours.", "These runs were for 5 cuts of its faces together."]}}